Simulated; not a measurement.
{"formula": "Cu4SnS4", "space_group": "P2_1/c", "property": "Bader charges", "method": {"name": "r²SCAN, with Bader's analysis of the density", "program": "our DFT code", "known_error": "In our tests on over 100 crystals, our DFT code's and VASP's mean charges of an element differed by 0.01 e in the median, and by about 0.3 e at most, in perchlorates, where our DFT code's match a calculation with all the electrons."}, "notes": ["Sites are numbered by element in the order of the structure's list, and are given only where an element's atoms differ by 0.05 e or more.", "A Bader charge is not an oxidation state: in a salt it's usually smaller, and in an alloy it also counts how the atoms share the space.", "Our own script averages the atoms' charges, and gives any maximum of the density on a bond between two like atoms of a non-metal or metalloid to those atoms.", "The values leave out spin–orbit coupling.", "The remaining notes are on the crystal's structure and ground state.", "r²SCAN puts Cu's and Ag's filled d levels too high, so such a compound's gap is typically 0.6 to 1.1 eV too narrow, and can close."], "caution": "The crystal's structure or ground state is in some doubt; see the notes after the results.", "structure": {"cell": {"a": 9.999, "b": 13.397, "c": 10.16, "beta": 100.74}, "sites": [["Cu", "4e", 0.065, 0.1585, 0.0686], ["Cu", "4e", 0.1705, 0.1439, 0.4241], ["Cu", "4e", 0.1847, 0.6577, 0.1826], ["Cu", "4e", 0.2291, 0.5888, 0.4912], ["Cu", "4e", 0.297, 0.1609, 0.8177], ["Cu", "4e", 0.336, 0.6824, 0.7195], ["Cu", "4e", 0.3846, 0.0533, 0.5368], ["Cu", "4e", 0.4192, 0.6826, 0.9832], ["Sn", "4e", 0.0538, 0.5853, 0.8129], ["Sn", "4e", 0.436, 0.0857, 0.1784], ["S", "4e", -0.006, 0.5899, 0.2438], ["S", "4e", 0.1115, 0.6776, 0.619], ["S", "4e", 0.1347, 0.1807, 0.6284], ["S", "4e", 0.2481, 0.5816, 1.0051], ["S", "4e", 0.2404, 0.0792, 0.9944], ["S", "4e", 0.3609, 0.6744, 0.3683], ["S", "4e", 0.38, 0.1773, 0.3746], ["S", "4e", 0.4849, 0.0832, 0.7497]], "relaxed_in": "r²SCAN", "starting_structure": "a measured one from the Crystallography Open Database"}, "values": {"mean_charges_e": {"Cu": 0.5, "Sn": 1.47, "S": -0.87}, "charges_of_unlike_sites_e": {"Cu1": 0.55, "Cu2": 0.5, "Cu3": 0.53, "Cu4": 0.51, "Cu5": 0.55, "Cu6": 0.45, "Cu7": 0.46, "Cu8": 0.48}, "mean_basin_volumes_Å3": {"Cu": 13.7, "Sn": 19.4, "S": 23.3}}, "ground_state": {"method": "r²SCAN", "program": "our DFT code", "energy_above_hull_meV_per_atom": 51, "magnetic_order": "none"}, "notes_on_the_results": {"notes": ["The remaining notes are on the crystal's structure and ground state.", "The ground state's band edges weren't searched for again with spin–orbit coupling, so its gap with that may be too wide."]}, "run_times": {"this_property": ["Our DFT code, r²SCAN single point with Bader charges (72 atoms, 72 k-points): 5.6 min on 16 vCPUs (Intel Xeon)."]}}